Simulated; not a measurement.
{"formula": "TlGdAgTe3", "space_group": "Cmcm", "property": "magnetic ground state among collinear orders", "method": {"name": "r²SCAN+rVV10", "program": "dft", "known_error": "On compounds whose moments are Gd's in our tests, it told rightly whether a magnet has a net moment or is an antiferromagnet in 74 of 88, and gave a net moment to 14 of the 68 antiferromagnets. Its competing phases and elements may have used any of our builds. Put on one zero, their energies agreed within 0.13 meV per atom in nine of ten, but about one magnetic run in fifty ended in another state."}, "notes": ["The moments are spins alone, and a site's is that within a sphere whose radius is about 0.4 of its atom's shortest bond.", "A label such as Te1 counts that element's sites, in the structure's order.", "The values with spin–orbit coupling rest on a further run, with no atom moved and the spins started along c. All the others leave it out."], "caution": "Some of these results are doubtful; see the notes after them.", "values": {"magnetic_order": "antiferromagnetic", "kind_of_order_is_decided_in_this_method": false, "net_moment_μB_per_formula_unit": 0.0, "site_moments_μB": {"Gd": [7.04, -7.04], "Te1": [0.03, -0.03, 0.0], "Te2": [0.05, -0.05]}, "with_spin_orbit": {"sizes_of_spin_moments_μB": {"Gd": 7.02}}, "without_it_on_the_same_k_points": {"sizes_of_spin_moments_μB": {"Gd": 7.04}}, "list_of_orders": [{"order": "the ground state's order (spins opposed in none of the Gd–Gd pairs at 4.26 Å, half at 5.75 Å and all at 7.84 Å)", "energy_meV_per_magnetic_atom": -2.4}, {"order": "spins opposed in none of the Gd–Gd pairs at 4.26 Å, half at 5.75 Å and none at 7.84 Å", "energy_meV_per_magnetic_atom": -1.5}, {"order": "spins opposed in none of the Gd–Gd pairs at 4.26 Å, none at 5.75 Å and all at 7.84 Å", "energy_meV_per_magnetic_atom": -1.3}, {"order": "spins opposed in none of the Gd–Gd pairs at 4.26 Å, all at 5.75 Å and none at 7.84 Å", "energy_meV_per_magnetic_atom": -1.1}, {"order": "spins opposed in all of the Gd–Gd pairs at 4.26 Å, none at 5.75 Å and half at 7.84 Å", "energy_meV_per_magnetic_atom": -0.6}, {"order": "parallel spins", "energy_meV_per_magnetic_atom": 0}]}, "structure": {"cell": {"a": 4.261, "b": 15.079, "c": 11.495}, "sites": [["Tl", "4c", 0, 0.2408, 0.25], ["Ag", "4c", 0, 0.5374, 0.25], ["Gd", "4a", 0, 0, 0], ["Te", "4c", 0, 0.9188, 0.25], ["Te", "8f", 0, 0.3573, 0.5522]], "relaxed_in": "r²SCAN+rVV10", "starting_structure": "a calculated one from the Open Quantum Materials Database"}, "ground_state": {"method": "r²SCAN+rVV10", "program": "dft", "energy_above_hull_meV_per_atom": 62}, "notes_on_the_results": {"notes": ["By their coarse meshes of k-points, the list's energies can be several meV off.", "The magnetic order is undecided, since the lowest states are too close to rank with confidence. One of them has a net moment of 6.9 μB per formula unit, and the values are for another. Spins are parallel out to 4.26 Å, and opposed in half of the Gd–Gd pairs at 5.75 Å and in half at 7.15 Å.", "This is the lowest state found from nine collinear starts. The list's distances and energies, per Gd, are from rougher runs with fewer k-points, on the structure relaxed from parallel spins. With the two compared states relaxed and with the full k-points, this state lies 1.5 meV per Gd below parallel spins. The list leaves out further states, from −0.7 up.", "r²SCAN+rVV10 can choose the wrong magnetic order in a metal."]}}